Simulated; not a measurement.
{"formula": "Sr2CdGe2OS6", "space_group": "P-42_1m", "property": "relaxed structure and ground state", "method": {"name": "rev-vdW-DF2", "program": "VASP 6.6.1", "in_general": "The crystal is relaxed with density functional theory in VASP, a plane-wave PAW code, using rev-vdW-DF2, a nonlocal van der Waals functional, with spin. DFT starts from a learned potential's guess (PET-MAD or PET-OMat) where that lies near the starting structure, and from the starting structure too where the guess goes far. A few collinear magnetic orders are tried wherever a moment survives, and the relaxation keeps the starting symmetry unless such an order lowers it. All this is at 0 K, for perfectly ordered crystals, without zero-point energy, spin–orbit coupling or a Hubbard U. VASP gives the energies, forces and stresses, and our own optimiser moves the atoms and the cell, with the stress corrected for the finite cutoff."}, "values": {"volume_Å3_per_atom": 24.05, "density_g_per_cm3": 3.69, "formation_energy_eV_per_atom": -1.295, "band_gap_eV": 2.24, "least_direct_gap_eV": 2.32, "magnetic_order": "none"}, "structure": {"cell": {"a": 9.643, "c": 6.206}, "sites": [["Sr", "4e", 0.154, 0.654, 0.4882], ["Cd", "2a", 0, 0, 0], ["Ge", "4e", 0.3748, 0.8748, 0.0962], ["O", "2c", 0, 0.5, 0.781], ["S", "4e", 0.3654, 0.8654, 0.747], ["S", "8f", 0.0633, 0.1822, 0.7286]], "relaxed_in": "rev-vdW-DF2", "starting_structure": "a measured one from the Crystallography Open Database", "before_relaxation": {"space_group": "P-42_1m", "cell": {"a": 9.608, "c": 6.208}, "sites": [["Sr", "4e", 0.1563, 0.6563, 0.4885], ["Cd", "2a", 0, 0, 0], ["Ge", "4e", 0.3757, 0.8757, 0.0952], ["O", "2c", 0, 0.5, 0.7896], ["S", "4e", 0.3658, 0.8658, 0.75], ["S", "8f", 0.0624, 0.1842, 0.734]]}}, "measured": ["The calculation began from the structure of COD 7245028 (Tian et al., RSC Advances, 2022, doi:10.1039/D2RA02605H)."], "notes_on_the_results": {"notes": ["Relaxed Sr₂CdGe₂OS₆: space group P-42_1m, 24 atoms in the primitive cell, 24.05 Å³ per atom, 3.69 g/cm³", "Neighbours: Sr has 1 O at 2.78 Å and 7 S at 3.02 to 3.30 Å. Cd has 4 S at 2.51 Å [CdS₄ tetrahedron, angles 96 to 117°]. Ge has 1 O at 1.87 Å and 3 S (1 at 2.17 and 2 at 2.23 Å) [GeOS₃ tetrahedron, angles 100 to 118°]. O has 2 Ge at 1.87 Å (132° apart) and 2 Sr at 2.78 Å. S1 has 1 Ge at 2.17 Å and 3 Sr (2 at 3.15 and 1 at 3.30 Å). S2 has 1 Ge at 2.23 Å, 1 Cd at 2.51 Å (Ge–S–Cd 109°) and 2 Sr at 3.02 and 3.05 Å. The shortest Ge–Ge distance is 3.41 Å, Sr–Ge 3.74 Å and Cd–Ge 3.86 Å.", "Formation energy: −1.295 eV per atom, from fcc Sr (space group Fm-3m), hcp Cd (space group P6_3/mmc), Ge (space group Fd-3m), O₂ molecules and orthorhombic S₈ (space group Fddd).", "Magnetism: no moments survive from a start with parallel spins.", "Band gap (rev-vdW-DF2): 2.24 eV, indirect, from Z to Γ. The least direct gap is 2.32 eV, at Γ."]}, "run_times": {"this_calculation": ["The learned potential PET-MAD, first guess at the structure, which DFT may not use (24 atoms): 12 s on 4 vCPUs (AMD EPYC).", "VASP, rev-vdW-DF2 single point, 2 runs (24 atoms): 2.0 min (8 k-points, spin-polarised, light settings) and 2.0 min (45 k-points) on 32 vCPUs (AMD EPYC).", "The learned potential PET-OMat, finite-difference Hessian to precondition DFT's relaxation (24 atoms): 11 s on 4 vCPUs (AMD EPYC).", "VASP, rev-vdW-DF2 relaxation (24 atoms, 8 k-points, 3 steps): 3.9 min on 32 vCPUs (Intel Xeon).", "VASP, rev-vdW-DF2 single point with band energies (24 atoms, 16 k-points, bands at 59 k-points): 4.8 min on 32 vCPUs (AMD EPYC).", "Together these used 6.9 vCPU-hours."]}}